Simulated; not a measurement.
{"formula": "ZrCoSn", "space_group": "P-62m", "property": "orbital make-up of the electronic states", "method": {"name": "r²SCAN, with Löwdin's projections of the states", "program": "our DFT code", "known_error": "In our tests on 61 crystals, our DFT code and VASP agreed within 0.05 eV on a centre and 1 point on a share nine times in ten, but another choice of orbitals often changes a share by 10 to 60% of itself, and typically moves a centre by 0.1 eV, or by 0.3 for an early metal's d and 0.7 for a metal's p."}, "notes": ["Our DFT code projects the states on free atoms' orbitals, made orthogonal by Löwdin's method, and our own script averages over energy, so counts and shares are approximate.", "A shell's centre is the mean energy of the middle 80% of its filled states, over all its element's atoms, and its marks are the means around their 10% and 90% points. Its count includes its share of the bonds, so a formally empty shell has one too.", "Energies are from the Fermi level, and states are counted down to −12 eV, or −17 for Zr 4d, Sn 5s and Sn 5p. A shell may have gaps between its marks, so its centre is a mean and needn't be a level. Weight in a distant band can pull a mark far out, and the centre too.", "Densities of states are of both spins, and are converged to about 5%, except beside narrow peaks and in dips. Those at the Fermi level are averaged over about 0.1 eV, so beside a steep edge they take in its tail.", "The rest of the states lies in shells that aren't named, such as most elements' outer s, or in no orbital, as between the atoms. Most metals' empty p shells aren't projected on, so their neighbours' counts and shares take in part of that weight.", "These states are calculated without spin–orbit coupling, which would split Sn 5p.", "The remaining notes are on the crystal's structure and ground state.", "r²SCAN puts the magnetic metals Cr, Fe and Co too low in energy beside many of their compounds, so one that has been made can seem unstable, most of all where that element is among its competing phases.", "r²SCAN can give a metal moments that are too large, or that the real one lacks, and can choose the wrong order."], "values": {"filled_shells": {"Zr 4d": {"electrons_per_atom": 3.2, "centre_eV": -2.34, "lower_mark_eV": -5.6, "upper_mark_eV": -0.6}, "Co 3d": {"electrons_per_atom": 7.9, "centre_eV": -1.99, "lower_mark_eV": -3.4, "upper_mark_eV": -0.9}, "Sn 5s": {"electrons_per_atom": 1.3, "centre_eV": -8.35, "lower_mark_eV": -10.2, "upper_mark_eV": -4.6}, "Sn 5p": {"electrons_per_atom": 3.0, "centre_eV": -3.45, "lower_mark_eV": -6.2, "upper_mark_eV": -1.0}}, "states_at_the_fermi_level_per_eV_per_atom": 0.22, "mean_states_per_eV_per_atom_in_ranges_from_the_fermi_level": {"−1.5 to 0 eV": 0.94, "−0.3 to 0 eV": 0.27, "0 to 0.3 eV": 0.17, "0 to 1.5 eV": 0.72}, "shares_at_the_fermi_level_percent": {"Zr 4d": 46, "Co 3d": 28, "Sn 5p": 17, "Sn 5s": 1, "the rest": 8}, "states_at_the_fermi_level_per_eV_per_atom_of_its_element": {"Zr 4d": 0.3, "Co 3d": 0.18, "Sn 5s": 0.006, "Sn 5p": 0.11}}, "structure": {"cell": {"a": 7.137, "c": 3.597}, "sites": [["Zr", "3f", 0.3944, 0, 0], ["Co", "1a", 0, 0, 0], ["Co", "2d", "1/3", "2/3", 0.5], ["Sn", "3g", 0.7359, 0, 0.5]], "relaxed_in": "r²SCAN", "starting_structure": "a measured one from the Crystallography Open Database"}, "ground_state": {"method": "r²SCAN", "program": "our DFT code", "energy_above_hull_meV_per_atom": 20, "magnetic_order": "antiferromagnetic"}, "notes_on_the_results": {"notes": ["Within 1.5 eV of the Fermi level the density of states, per eV and atom and averaged over about 0.1 eV, is highest (2.28) at the lower end of that range. Within 1.5 eV of the Fermi level it is lowest (0.17) at +0.25 eV."]}, "run_times": {"this_property": ["Our DFT code, r²SCAN single point with density of states (9 atoms, 360 k-points, 2,178-point k-mesh for the density of states, spin-polarised): 65 s on 16 vCPUs (AMD EPYC)."]}}